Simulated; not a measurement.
{"formula": "TiVRu2", "space_group": "Fm-3m", "property": "Mössbauer parameters", "of": {"nucleus": "99Ru"}, "method": {"name": "r²SCAN", "program": "dft", "known_error": "In our tests its isomer shifts missed 11 measured ones by 0.06 mm/s on average, of a range of 1.9."}, "notes": ["The parameters are for atoms at rest. Velocities are for the γ ray of 89.4 keV. The coupling is eQVzz, for the excited level's tabulated quadrupole moment Q of +231 mb (Stone, IAEA, INDC(NDS)-0833, 2021).", "The hyperfine field rests on the calculated magnetic order, leaves out its orbital and dipolar parts, which can be as large, and isn't given as a value. In our tests on two oxides, with parallel spins, it was 0.9 and 2.9 times the measured one.", "The isomer shift is against Ru metal, from the density at the nucleus by a straight line that is fitted to the measured shifts of 11 sites. Four of those are complex ions, which we calculated in salts of our own choice. We haven't compared this nucleus's calculated couplings with measured ones.", "The gradients are those of the magnetic state, whose order, uneven filling of the orbitals or slight distortion can give a site a gradient or an asymmetry that the structure's symmetry forbids.", "The remaining notes are on the crystal's structure and ground state.", "r²SCAN can give a metal moments that are too large, or that the real one lacks, and can choose the wrong order."], "caution": "The crystal's structure or ground state is in some doubt; see the notes after the results.", "values": {"sites": {"Ru": {"isomer_shift_mm_per_s": 0.05, "quadrupole_coupling_mm_per_s": 0.07, "Vzz_1e21_V_per_m2": 0.86, "asymmetry": 0, "Vzz_axis": "along ⟨100⟩", "contact_hyperfine_field_T": null}}}, "structure": {"cell": {"a": 6.056}, "sites": [["Ti", "4a", 0, 0, 0], ["V", "4b", 0.5, 0.5, 0.5], ["Ru", "8c", 0.25, 0.25, 0.25]], "relaxed_in": "r²SCAN", "starting_structure": "a calculated one from the Materials Project"}, "ground_state": {"method": "r²SCAN", "program": "dft", "energy_above_hull_meV_per_atom": 38, "magnetic_order": "antiferromagnetic"}, "notes_on_the_results": {"notes": ["At Ru the calculation gives a contact hyperfine field of zero.", "By Löwdin's projections, Ru's d orbitals hold 7.40 electrons, and dxy + dx²−y² − (dxz + dyz)/2 − dz² is +0.01, with z along the axis of Vzz. These counts move charge from anions to cations, so they compare only between sites with like neighbours, and to about 0.03 electron. A positive imbalance makes Vzz more positive, but uneven p orbitals, which aren't counted, often outweigh it.", "The structure's symmetry would allow no gradient at Ru, but the magnetic order, or a distortion too slight to be shown, breaks that symmetry.", "The remaining notes are on the crystal's structure and ground state.", "In its magnetic order, a distortion strains the crystal by up to 0.4%, which is averaged out in the structure that is given."]}, "run_times": {"this_property": ["r²SCAN single point with electric field gradients, 2 runs (8 atoms, spin-polarised): 32 s (1,694 k-points) and 64 s (3,528 k-points) on 16 vCPUs (AMD EPYC).", "r²SCAN single point (8 atoms, 2,048 k-points, spin-polarised): 51 s on 16 vCPUs (AMD EPYC).", "Together these used 39 vCPU-minutes."]}}